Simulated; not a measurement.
{"formula": "Ag3As0.5P0.5O4", "space_group": "P-43n", "property": "random alloy", "of": {"alloy": "Ag3As1-xPxO4", "x": 0.5}, "method": {"name": "r²SCAN on a special quasirandom cell of 128 atoms, at 0 K and without the entropy of mixing; the gap is HSE06's without spin–orbit coupling, self-consistent on one k-point, plus what a dense mesh adds in the end members, and with degenerate band edges averaged", "program": "The DFT code, and icet 4.0 for the arrangement", "known_error": "In our tests on 80 compounds of Cu or Ag, HSE06 missed the measured gap by 0.35 eV on average, and was usually too narrow."}, "notes": ["In our tests two codes' mixing energies differed by up to 1.3 meV per atom, which here would be 0.04 eV in the interaction parameter.", "The distances are means over each shared site's 4 nearest atoms in the structure that is given, and leave out any bond that the cell has formed since."], "caution": "Some of these results are doubtful; see the notes after them.", "structure": {"cell": {"a": 6.082}, "sites": [["Ag", "6c", 0.25, 0.5, 0], [{"As": 0.5, "P": 0.5}, "2a", 0, 0, 0], ["O", "8e", 0.1542, 0.1542, 0.1542]], "relaxed_in": "r²SCAN", "starting_structure": "one between the relaxed Ag3AsO4 and Ag3PO4, both begun in the structure of Ag3AsO4, which is a calculated one from the Materials Project"}, "values": {"band_gap_eV": 1.7, "band_gap_with_spin_orbit_eV": null, "gap_type": "indirect", "valence_top_at": "M", "conduction_bottom_at": "Γ", "least_direct_gap_eV": 1.87, "bowing_at_this_x_eV": null, "end_members_gaps_in_this_structure_eV": {"Ag3AsO4": 1.25, "Ag3PO4": 1.77}, "mixing_energy_meV_per_atom": -1.2, "interaction_parameter_eV_per_shared_site": -0.038, "formation_energy_eV_per_atom": -0.986, "density_g_per_cm3": 6.5, "volume_Å3_per_atom": 14.06, "volume_above_vegards_law_percent": 0.1, "mean_lengths_of_the_given_structures_bonds_Å": {"As–O": 1.7, "P–O": 1.55}}, "ground_state": {"method": "r²SCAN", "program": "dft", "energy_above_hull_meV_per_atom": 9}, "notes_on_the_results": {"notes": ["The cell didn't keep the structure that is given, since the atoms of one kind of site moved 0.28 Å together, so its values are those of a distorted form.", "The gap lies 0.2 eV above the line between the end members', which may come from a distortion that they weren't free to make, or from so small a cell's lack of the clusters that would narrow it.", "The gap with spin–orbit coupling has no value, since an end member's gap in r²SCAN is too narrow for the coupling's change to be told. Taken as it stands, the coupling's change of −0.02 eV would give 1.68 eV.", "The bowing has no value, since the cell left the end members' symmetry. Taken as they stand, the gaps would give −0.78 eV.", "By a learned potential, Ag3AsO4 would distort in this structure and gain 3 meV per atom. Its energy and volume leave that out, while the alloy's cell was free to distort, so the mixing energy may be too low, and the departure from Vegard's law may be the distortion's.", "By a learned potential, Ag3PO4 would distort in this structure and gain 4 meV per atom. Its energy and volume leave that out, while the alloy's cell was free to distort, so the mixing energy may be too low, and the departure from Vegard's law may be the distortion's.", "Among measured and predicted phases the hull is of Ag3PO4 (C2/c) and Ag3AsO4 (C2/c), and lies 10 meV per atom below the end members in this structure, from which the mixing energy is taken.", "The structure is the supercell's average, in Ag3AsO4's symmetry, and the atoms lie up to 0.33 Å from its sites. A learned potential took the relaxation's first steps, and DFT finished it.", "The formation energy is relative to fcc Ag, black As (not its usual form), black P (measured enthalpies usually start from red P or else from white P, which lies higher) and O₂ molecules.", "The Ag₃PO₄ on the hull lies 12 meV per atom below a measured form, which is in space group P-43n (COD 1007043)."]}, "run_times": {"this_property": ["r²SCAN single point, 9 runs (16 atoms): from 10 s (5×5×5 k-mesh, light settings) to 25 s (5×5×5 k-mesh, spin-polarised, light settings) on 4 vCPUs (AMD EPYC), summing to 2.5 min.", "r²SCAN single point, 4 runs (spin-polarised, light settings): from 10 s (16 atoms, 5×5×5 k-mesh) to 18 s (32 atoms, 54 k-points) on 16 vCPUs (AMD EPYC), summing to 60 s.", "r²SCAN relaxation (16 atoms, 5×5×5 k-mesh, 4 steps): 17 s on 4 vCPUs (AMD EPYC).", "r²SCAN single point with band energies, 2 runs (16 atoms, 256 k-points, bands at 72 k-points): 10 to 12 s each on 16 vCPUs (AMD EPYC).", "r²SCAN single point with band energies, 2 runs (16 atoms, 256 k-points): 22 s (bands at 12 k-points) and 24 s (bands at 20 k-points) on 4 vCPUs (AMD EPYC).", "The learned potential PET-MAD, first guess at the structure, which DFT may not use (16 atoms): 13 s on 4 vCPUs (AMD EPYC).", "r²SCAN single point, 6 runs (16 atoms): from 10 s (54 k-points, light settings) to 28 s (64 k-points) on 4 vCPUs (Intel Xeon), summing to 2.1 min.", "r²SCAN relaxation (16 atoms, 5×5×5 k-mesh, 5 steps): 24 s on 4 vCPUs (Intel Xeon).", "r²SCAN relaxation (128 atoms, 2×2×2 k-mesh, 5 steps): 3.5 min on 16 vCPUs (Intel Xeon).", "r²SCAN single point with band energies, 5 runs (16 atoms): from 10 s (8 k-points, bands at 2 k-points) to 40 s (5×5×5 k-mesh, bands at 36 k-points) on 4 vCPUs (Intel Xeon), summing to 2.0 min.", "r²SCAN single point with band energies (128 atoms, 1 k-point, bands at 3 k-points): 49 s on 16 vCPUs (Intel Xeon).", "The learned potential PET-MAD, relaxations of the shaken end members, with the choice of their supercell (128 atoms): 4.1 min on 4 vCPUs (AMD EPYC).", "HSE06 single point with band energies, 4 runs (16 atoms, bands at 2 k-points): from 29 s (54 k-points) to 74 s (5×5×5 k-mesh) on 16 vCPUs (Intel Xeon), summing to 3.1 min.", "icet and the learned potential PET-MAD, search for a special quasirandom structure, and its relaxation to start DFT from (128 atoms): 2.5 min on 4 vCPUs (AMD EPYC).", "r²SCAN+SOC single point with band energies, 2 runs (16 atoms, 8 k-points, bands at 2 k-points): 31 to 44 s each on 4 vCPUs (Intel Xeon).", "HSE06 single point with unfolded bands (128 atoms, 1 k-point, bands at 2 k-points): 43 min on 32 vCPUs (Intel Xeon).", "Together these used 26 vCPU-hours.", "Its runs, timed or not, include those on its pure end members."]}}